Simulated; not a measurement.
{"material": "ZrNi on AlGaAs₂(001)", "family": "metallic compounds on III–V and II–VI semiconductors", "design": {"semiconductor": "AlGaAs2", "face": "(001)", "contact": "ZrNi"}, "name": "ZrNi on AlGaAs₂(001)", "semiconductor": "AlGaAs2", "semiconductor_face": "(001)", "contact": "ZrNi", "contact_structure": "relaxed from COD 2310219", "contact_space_group": "Cmcm", "spin": "none, so any magnetic order is left out", "terminating_element": null, "segregated_element": null, "method": "Periodic cells of alternating semiconductor and contact, each with two interfaces and its own orientation of the contact, which takes the strain. The learned potential PET-MAD chose each cell's endings and arrangement. Our DFT code then relaxed all but the semiconductor's middle in r²SCAN (PAW, 480 eV). A barrier joins r²SCAN's Fermi level to the bulk's HSE06 band edges through the electrostatic potential in that middle, with spin–orbit coupling in the valence edge. It and the interface energy are means of the cell's two interfaces. The interface energy is against the bulk semiconductor and the strained contact, whose strain energy is the learned potential's, at the chemical potentials given, which are in the middle of any range that is left free, and against the pure element for any added atoms. That with no reservoir has each cell at the potentials that favour it least, of those that the two crystals allow with the difference between the two mixed elements held as given. A relaxation has settled once its forces are under 0.12 eV/Å and the next step promises under 0.03 eV, or once they are under 0.35 eV/Å and two steps have gained under 0.03 eV.", "check_against_measurements": {"summary": "This method failed its comparison with measurements on such contacts. Against 47 published barriers of cleanly laid contacts on III–V crystals, nearly all pure metals and two on an antimony-covered face, it was 0.30 eV off (root mean square), and 0.19 eV too low on average. The difference between two contacts on one crystal was 0.22 eV off, which is worse than the 0.17 eV of predicting none, though the difference between two semiconductors under one metal did beat that. These compounds, the ordered alloys and interface energies are unchecked. So these values are this method's, and aren't known to be a real contact's.", "properties": {}}, "notes": ["arsenic's chemical potential is against its layers as r²SCAN relaxed them, which lie much further apart than in grey arsenic", "every interface is clean and at 0 K; the search lets the outer 3 to 4 Å of each crystal mix, which for a reactive metal can take up most or all of the contact, as that may be only 11 Å thick", "the search is short and can miss the lowest arrangement, and the barriers have no image lowering or band bending", "the k-mesh is shifted to leave out the zone's centre, so states at a band's very edge aren't sampled; a negative barrier means that the Fermi level lies in the band, and its size is rough", "VASP supplied the band edges' small steps from the k-mesh to the true extrema, and the spin–orbit shift", "the two mixed elements' chemical potentials differ as the energies of formation of AlAs and GaAs do, or as nearly as the contact allows", "AlGaAs₂ is an ordered crystal, which stands for the alloy with equal parts", "a parent compound's calculated gap is 0.2 to 0.4 eV too narrow, so this crystal's is probably narrower than the real alloy's"], "caution": "Some of these results are doubtful; see the notes after them.", "electron_barrier_eV": 0.85, "hole_barrier_eV": 0.89, "hse06_band_gap_eV": 1.74, "interface_energy_J_per_m2": -0.27, "interface_energy_with_no_reservoir_J_per_m2": 0.56, "values_are": "means over the cells", "cells_without_a_result": 0, "barrier_standard_error_eV": 0.14, "barrier_standard_error_is": "from the 0.14 eV by which such a contact's cells usually scatter", "chemical_potentials_against_the_elements_eV": {"Al": -0.79, "Ga": -0.45, "As": -0.45, "Zr": -0.46, "Ni": -0.46}, "cells": [{"contact_face": "(010)", "contact_strains_percent": [4.8, -0.1], "area_angstrom2": 96.7, "formula": "Al24As57Ga24Ni28Zr41", "electron_barrier_eV": 0.85, "hole_barrier_eV": 0.89, "interface_energy_J_per_m2": -0.27, "k_mesh": [4, 2, 1], "largest_force_eV_per_angstrom": 0.077, "relaxation_settled": true, "thickest_mixed_layer_angstrom": 1.0, "contact_atoms": 69, "contact_atoms_over_3.6_angstrom_from_the_semiconductors": 41, "structure_from_the_learned_potential": {"lattice_angstrom": [[-8.029, 0.0, 0.0], [-4.015, -12.044, 0.0], [-2.035, 0.011, 37.05]], "species": ["Ni", "Ni", "Ni", "Ni", "Ni", "Ni", "Ni", "Zr", "Zr", "Zr", "Zr", "Zr", "Zr", "Zr", "As", "Zr", "Zr", "Zr", "Zr", "Zr", "Zr", "As", "As", "As", "As", "As", "As", "As", "Al", "Al", "Al", "Al", "Al", "Al", "As", "As", "As", "As", "As", "As", "Ga", "Ga", "Ga", "Ga", "Ga", "Ga", "As", "As", "As", "As", "As", "As", "Al", "Al", "Al", "Al", "Al", "Al", "As", "As", "As", "As", "As", "As", "Ga", "Ga", "Ga", "Ga", "Ga", "Ga", "As", "As", "As", "As", "As", "As", "Al", "Al", "Al", "Al", "Al", "Al", "As", "As", "As", "As", "As", "As", "Ga", "Ga", "Ga", "Ga", "Ga", "Ga", "As", "As", "As", "As", "As", "As", "Al", "Al", "Al", "Al", "Al", "Al", "As", "As", "As", "As", "As", "As", "Ga", "Ga", "Ga", "Ga", "Ga", "Ga", "As", "As", "As", "As", "As", "As", "As", "Zr", "Zr", "Zr", "Zr", "Zr", "Zr", "Zr", "Zr", "Zr", "Zr", "Zr", "Zr", "Zr", "Zr", "Ni", "Ni", "Ni", "Ni", "Ni", "Ni", "Ni", "Ni", "Ni", "Ni", "Ni", "Ni", "Ni", "Ni", "Zr", "Zr", "Zr", "Zr", "Zr", "Zr", "Zr", "Zr", "Zr", "Zr", "Zr", "Zr", "Zr", "Zr", "Ni", "Ni", "Ni", "Ni", "Ni", "Ni", "Ni"], "cartesian_positions_angstrom": [[-5.754, -1.448, -15.545], [-6.286, -6.634, -15.247], [-4.026, -10.06, -15.222], [-3.367, -4.876, -15.202], [-9.182, -8.344, -15.191], [-6.918, -11.814, -15.183], [-8.477, -3.15, -15.194], [-3.72, -7.482, -14.747], [-8.811, -5.719, -14.732], [-0.28, -0.577, -14.747], [-6.668, -9.27, -14.709], [-3.093, -2.317, -14.631], [-5.871, -4.028, -14.642], [-9.543, -10.949, -14.619], [-5.558, -1.551, -13.238], [-6.283, -6.69, -12.624], [-3.182, -4.967, -12.552], [-4.238, -9.973, -12.55], [-9.31, -8.27, -12.454], [-7.989, -3.066, -12.437], [-7.298, -11.898, -12.362], [-0.399, -0.452, -12.054], [-8.701, -5.654, -11.894], [-3.817, -7.441, -11.904], [-2.631, -2.5, -11.895], [-6.793, -9.23, -11.847], [-9.807, -10.897, -11.71], [-5.606, -4.286, -11.494], [-5.939, -2.012, -10.318], [-9.848, -6.722, -9.854], [-2.119, -1.28, -9.825], [-5.929, -6.145, -9.821], [-6.238, -10.574, -9.758], [-9.917, -9.442, -9.737], [-7.993, -1.976, -8.744], [-4.055, -10.003, -8.646], [-4.104, -1.979, -8.567], [-3.864, -6.049, -8.548], [-7.944, -6.047, -8.433], [-8.064, -10.002, -8.291], [-8.008, 0.008, -7.2], [-8.029, -3.94, -7.163], [-3.996, -4.007, -7.137], [-4.026, -8.044, -7.11], [-4.105, -0.042, -7.031], [-7.978, -7.983, -6.946], [-10.056, -8.035, -5.65], [-1.994, -3.994, -5.703], [-5.963, -8.026, -5.612], [-6.019, -4.007, -5.709], [-10.108, -12.051, -5.647], [-6.015, -12.061, -5.718], [-10.037, -10.037, -4.256], [-2.007, -6.022, -4.256], [-6.022, -10.037, -4.256], [-6.022, -6.022, -4.256], [-6.022, -2.007, -4.256], [-2.007, -2.007, -4.256], [-8.029, -10.037, -2.844], [-8.029, -6.022, -2.844], [-4.015, -10.037, -2.844], [-4.015, -6.022, -2.844], [-4.015, -2.007, -2.844], [-8.029, -2.007, -2.844], [-8.029, -8.029, -1.422], [-8.029, -4.015, -1.422], [-4.015, -8.029, -1.422], [-4.015, -4.015, -1.422], [-8.029, -12.044, -1.422], [0.0, 0.0, -1.422], [-10.037, -8.029, 0.0], [-2.007, -4.015, 0.0], [-6.022, -8.029, 0.0], [-6.022, -4.015, 0.0], [-10.037, -12.044, 0.0], [-6.022, -12.044, 0.0], [-10.037, -10.037, 1.411], [-2.007, -6.022, 1.411], [-6.022, -10.037, 1.411], [-6.022, -6.022, 1.411], [-6.022, -2.007, 1.411], [-2.007, -2.007, 1.411], [-8.029, -10.037, 2.822], [-8.029, -6.022, 2.822], [-4.015, -10.037, 2.822], [-4.015, -6.022, 2.822], [-4.015, -2.007, 2.822], [-8.029, -2.007, 2.822], [-8.029, -8.029, 4.245], [-8.029, -4.015, 4.245], [-4.015, -8.029, 4.245], [-4.015, -4.015, 4.245], [-8.029, -12.044, 4.245], [0.0, 0.0, 4.245], [-10.038, -8.09, 5.707], [-2.012, -4.068, 5.649], [-6.002, -8.026, 5.681], [-6.016, -3.97, 5.649], [-10.035, -11.992, 5.707], [-6.04, -12.056, 5.682], [-2.094, -2.072, 7.025], [-5.936, -5.966, 7.024], [-6.107, -1.966, 7.056], [-9.956, -6.072, 7.057], [-6.023, -10.04, 7.099], [-10.039, -10.041, 7.231], [-7.927, -5.992, 8.422], [-8.133, -2.067, 8.426], [-4.115, -2.015, 8.486], [-3.918, -6.03, 8.49], [-7.969, -9.965, 8.644], [-4.08, -10.13, 8.646], [-4.592, -8.013, 9.809], [-3.441, -0.037, 9.812], [-0.781, -0.208, 9.867], [-7.255, -7.851, 9.867], [-4.017, -4.021, 9.904], [-8.03, -4.032, 9.92], [-5.527, -4.859, 11.788], [-2.522, -3.19, 11.791], [-8.926, -11.788, 11.885], [-3.143, -8.309, 11.892], [-7.684, -1.438, 12.032], [-8.399, -6.614, 12.03], [-6.032, -10.048, 12.204], [-5.8, -7.464, 12.48], [-2.254, -0.584, 12.485], [-8.624, -9.21, 12.621], [-11.475, -10.888, 12.627], [-5.149, -2.313, 12.624], [-2.903, -5.739, 12.628], [-8.04, -4.026, 12.635], [-5.44, -4.907, 14.753], [-2.613, -3.151, 14.751], [-8.874, -11.805, 14.779], [-3.2, -8.294, 14.779], [-8.311, -6.649, 14.811], [-7.773, -1.414, 14.814], [-6.04, -10.046, 14.889], [-5.197, -2.326, 15.261], [-2.857, -5.736, 15.263], [-8.673, -9.226, 15.283], [-11.436, -10.874, 15.284], [-2.321, -0.59, 15.297], [-5.737, -7.462, 15.299], [-8.043, -4.036, 15.318], [-1.179, -2.314, 16.895], [-4.016, -4.026, 16.889], [-6.878, -5.754, 16.912], [-4.55, -9.157, 16.935], [-9.794, -7.48, 16.922], [-7.533, -10.938, 16.938], [-6.303, -0.585, 16.907], [-3.747, -1.468, 17.462], [-6.604, -3.185, 17.45], [-9.479, -4.905, 17.453], [-7.193, -8.33, 17.478], [-4.323, -6.585, 17.466], [-10.058, -10.048, 17.484], [-4.892, -11.759, 17.47], [-1.18, -2.336, 19.602], [-4.015, -4.017, 19.669], [-6.888, -5.747, 19.664], [-4.602, -9.173, 19.665], [-9.769, -7.474, 19.668], [-7.482, -10.914, 19.659], [-6.288, -0.58, 19.636], [-3.751, -1.461, 20.232], [-6.559, -3.192, 20.2], [-9.417, -4.878, 20.21], [-7.212, -8.348, 20.197], [-4.287, -6.586, 20.21], [-10.109, -10.068, 20.249], [-4.897, -11.719, 20.163]]}, "structure_relaxed_in_r2scan": {"lattice_angstrom": [[-8.029, 0.0, 0.0], [-4.015, -12.044, 0.0], [-2.034, 0.025, 37.177]], "species": ["Ni", "Ni", "Ni", "Ni", "Ni", "Ni", "Ni", "Zr", "Zr", "Zr", "Zr", "Zr", "Zr", "Zr", "As", "Zr", "Zr", "Zr", "Zr", "Zr", "Zr", "As", "As", "As", "As", "As", "As", "As", "Al", "Al", "Al", "Al", "Al", "Al", "As", "As", "As", "As", "As", "As", "Ga", "Ga", "Ga", "Ga", "Ga", "Ga", "As", "As", "As", "As", "As", "As", "Al", "Al", "Al", "Al", "Al", "Al", "As", "As", "As", "As", "As", "As", "Ga", "Ga", "Ga", "Ga", "Ga", "Ga", "As", "As", "As", "As", "As", "As", "Al", "Al", "Al", "Al", "Al", "Al", "As", "As", "As", "As", "As", "As", "Ga", "Ga", "Ga", "Ga", "Ga", "Ga", "As", "As", "As", "As", "As", "As", "Al", "Al", "Al", "Al", "Al", "Al", "As", "As", "As", "As", "As", "As", "Ga", "Ga", "Ga", "Ga", "Ga", "Ga", "As", "As", "As", "As", "As", "As", "As", "Zr", "Zr", "Zr", "Zr", "Zr", "Zr", "Zr", "Zr", "Zr", "Zr", "Zr", "Zr", "Zr", "Zr", "Ni", "Ni", "Ni", "Ni", "Ni", "Ni", "Ni", "Ni", "Ni", "Ni", "Ni", "Ni", "Ni", "Ni", "Zr", "Zr", "Zr", "Zr", "Zr", "Zr", "Zr", "Zr", "Zr", "Zr", "Zr", "Zr", "Zr", "Zr", "Ni", "Ni", "Ni", "Ni", "Ni", "Ni", "Ni"], "cartesian_positions_angstrom": [[-5.766, -1.441, -15.696], [-6.254, -6.617, -15.383], [-4.069, -10.068, -15.327], [-3.314, -4.869, -15.292], [-9.202, -8.36, -15.348], [-6.839, -11.766, -15.271], [-8.467, -3.181, -15.302], [-3.705, -7.468, -14.822], [-8.76, -5.783, -14.794], [-0.274, -0.598, -14.818], [-6.711, -9.205, -14.754], [-3.055, -2.303, -14.778], [-5.843, -4.049, -14.819], [-9.572, -10.927, -14.744], [-5.47, -1.574, -13.407], [-6.217, -6.633, -12.673], [-3.085, -4.938, -12.646], [-4.269, -9.993, -12.678], [-9.322, -8.272, -12.512], [-7.838, -3.135, -12.56], [-7.348, -11.845, -12.452], [-0.247, -0.527, -12.07], [-8.642, -5.674, -11.949], [-3.788, -7.438, -11.988], [-2.43, -2.359, -12.074], [-6.776, -9.226, -11.904], [-9.825, -10.894, -11.781], [-5.471, -4.257, -11.413], [-6.06, -2.135, -10.152], [-9.838, -6.717, -9.913], [-2.154, -1.253, -9.878], [-5.918, -6.171, -9.853], [-6.225, -10.561, -9.823], [-9.936, -9.438, -9.79], [-8.094, -2.012, -8.676], [-4.057, -10.011, -8.65], [-4.12, -1.971, -8.58], [-3.85, -6.068, -8.562], [-7.944, -6.053, -8.453], [-8.065, -10.007, -8.338], [-8.007, 0.007, -7.192], [-8.054, -3.989, -7.13], [-4.0, -4.023, -7.159], [-4.015, -8.046, -7.111], [-4.105, -0.03, -7.043], [-7.969, -7.995, -6.974], [-10.041, -8.038, -5.658], [-2.018, -3.999, -5.688], [-5.961, -8.027, -5.62], [-6.018, -4.009, -5.715], [-10.105, -12.048, -5.648], [-6.021, -12.056, -5.72], [-10.037, -10.037, -4.256], [-2.007, -6.022, -4.256], [-6.022, -10.037, -4.256], [-6.022, -6.022, -4.256], [-6.022, -2.007, -4.256], [-2.007, -2.007, -4.256], [-8.029, -10.037, -2.844], [-8.029, -6.022, -2.844], [-4.015, -10.037, -2.844], [-4.015, -6.022, -2.844], [-4.015, -2.007, -2.844], [-8.029, -2.007, -2.844], [-8.029, -8.029, -1.422], [-8.029, -4.015, -1.422], [-4.015, -8.029, -1.422], [-4.015, -4.015, -1.422], [-8.029, -12.044, -1.422], [0.0, 0.0, -1.422], [-10.037, -8.029, 0.0], [-2.007, -4.015, 0.0], [-6.022, -8.029, 0.0], [-6.022, -4.015, 0.0], [-10.037, -12.044, 0.0], [-6.022, -12.044, 0.0], [-10.037, -10.037, 1.411], [-2.007, -6.022, 1.411], [-6.022, -10.037, 1.411], [-6.022, -6.022, 1.411], [-6.022, -2.007, 1.411], [-2.007, -2.007, 1.411], [-8.029, -10.037, 2.822], [-8.029, -6.022, 2.822], [-4.015, -10.037, 2.822], [-4.015, -6.022, 2.822], [-4.015, -2.007, 2.822], [-8.029, -2.007, 2.822], [-8.029, -8.029, 4.245], [-8.029, -4.015, 4.245], [-4.015, -8.029, 4.245], [-4.015, -4.015, 4.245], [-8.029, -12.044, 4.245], [0.0, 0.0, 4.245], [-10.039, -8.086, 5.695], [-2.013, -4.064, 5.642], [-5.998, -8.019, 5.673], [-6.016, -3.967, 5.642], [-10.035, -11.99, 5.695], [-6.047, -12.057, 5.673], [-2.108, -2.071, 7.037], [-5.923, -5.96, 7.036], [-6.104, -1.961, 7.061], [-9.956, -6.07, 7.06], [-6.024, -10.039, 7.09], [-10.039, -10.039, 7.226], [-7.921, -5.998, 8.419], [-8.139, -2.033, 8.422], [-4.125, -2.007, 8.502], [-3.907, -6.026, 8.502], [-7.968, -9.949, 8.628], [-4.081, -10.131, 8.626], [-4.592, -8.027, 9.819], [-3.442, -0.009, 9.824], [-0.782, -0.184, 9.898], [-7.251, -7.851, 9.892], [-4.018, -4.017, 9.937], [-8.031, -4.017, 9.896], [-5.52, -4.848, 11.806], [-2.52, -3.19, 11.809], [-8.914, -11.8, 11.897], [-3.14, -8.288, 11.894], [-7.674, -1.427, 12.052], [-8.395, -6.611, 12.045], [-6.024, -10.042, 12.172], [-5.798, -7.459, 12.46], [-2.243, -0.58, 12.469], [-8.612, -9.209, 12.653], [-11.468, -10.878, 12.666], [-5.153, -2.308, 12.713], [-2.889, -5.734, 12.703], [-8.035, -4.02, 12.61], [-5.417, -4.918, 14.737], [-2.623, -3.128, 14.739], [-8.873, -11.787, 14.767], [-3.191, -8.298, 14.762], [-8.288, -6.645, 14.786], [-7.782, -1.401, 14.801], [-6.036, -10.04, 14.872], [-5.169, -2.302, 15.363], [-2.868, -5.741, 15.351], [-8.684, -9.224, 15.347], [-11.418, -10.862, 15.352], [-2.331, -0.586, 15.386], [-5.72, -7.453, 15.377], [-8.029, -4.024, 15.385], [-1.198, -2.316, 16.888], [-4.005, -4.023, 16.918], [-6.855, -5.741, 16.902], [-4.545, -9.165, 16.945], [-9.796, -7.482, 16.926], [-7.527, -10.91, 16.948], [-6.286, -0.567, 16.934], [-3.738, -1.442, 17.492], [-6.597, -3.159, 17.462], [-9.456, -4.911, 17.459], [-7.192, -8.319, 17.473], [-4.308, -6.596, 17.48], [-10.053, -10.043, 17.516], [-4.884, -11.754, 17.481], [-1.183, -2.339, 19.604], [-3.973, -4.033, 19.685], [-6.862, -5.739, 19.648], [-4.618, -9.16, 19.677], [-9.763, -7.472, 19.678], [-7.5, -10.875, 19.694], [-6.256, -0.567, 19.674], [-3.698, -1.44, 20.259], [-6.524, -3.19, 20.205], [-9.418, -4.892, 20.218], [-7.206, -8.321, 20.213], [-4.291, -6.584, 20.237], [-10.103, -10.057, 20.282], [-4.944, -11.714, 20.181]]}}], "notes_on_the_results": {"notes": ["in cell 1 the two interfaces together are rich in the semiconductor's anions, as the search could choose among a face's endings and add atoms; a real contact with fewer to draw on could have another barrier", "a negative interface energy may mean that the two crystals gain by reacting, or may come from where a free chemical potential was put in its range. The barrier is that of the arrangements found, and another search could give a different one", "the search could add or remove atoms at the chemical potentials given, as if from a reservoir, and the interface energy includes what that gained; had the two crystals been their only source, with pure elements left over or the alloy's proportions shifted, the same cells would give 0.56 J/m², or less if those elements reacted in turn", "along (001) this ordered alloy is a stack of pure planes, and the search tried only three of each face's four endings, so which parent compound's layer meets the contact, and a surplus of up to a plane, may come from that limit or from only a slight preference"]}, "run_times": ["structure search with the learned potential PET-MAD (174 atoms): 1,134 s on 16 vCPUs (AMD EPYC).", "r²SCAN relaxation in our DFT code (174 atoms): 1,428 s on 16 vCPUs (Intel Xeon).", "r²SCAN single point in our DFT code (174 atoms): 281 s on 60 vCPUs (AMD EPYC)."]}